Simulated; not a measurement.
{"formula": "Hg3In4Cl4", "space_group": "Amm2", "property": "spin–orbit splittings at the band edges", "method": {"name": "r²SCAN with spin–orbit coupling", "program": "dft", "known_error": "In our tests on 11 semiconductors with no atom heavier than tellurium, r²SCAN's split-off energies were typically 5% under the measured ones (in Carrier and Wei, arXiv:cond-mat/0403409), while its gaps are usually too narrow, and its spin splittings have had only one test against measurement (Sakano et al., arXiv:1205.3005)."}, "notes": ["The bands, and so the gap, were made self-consistent with spin–orbit coupling, with no atom moved.", "Coordinates of k are in the reciprocal axes of the conventional cell.", "The remaining notes are on the crystal's structure and ground state.", "With spin–orbit coupling a gap in r²SCAN+rVV10 is usually too narrow, so it needn't be nearer the real one than the gap without."], "caution": "The crystal's structure or ground state is in some doubt; see the notes after the results.", "structure": {"cell": {"a": 10.042, "b": 4.947, "c": 12.344}, "sites": [["Hg", "2a", 0, 0, 0], ["Hg", "4c", 0.3251, 0, 0.0819], ["In", "2a", 0, 0, 0.668], ["In", "2b", 0.5, 0, 0.6817], ["In", "4c", 0.2378, 0, 0.4289], ["Cl", "2a", 0, 0, 0.289], ["Cl", "2b", 0.5, 0, 0.3378], ["Cl", "4c", 0.249, 0, 0.7946]], "relaxed_in": "r²SCAN+rVV10", "starting_structure": "a calculated one from the Alexandria database"}, "values": {"r²SCAN_gap_without_the_coupling_eV": 0.87, "r²SCAN_gap_with_the_coupling_eV": 0.76, "valence_top_at": "near k = (0.25, 0, 0)", "conduction_bottom_at": "near k = (0.5, 0.44, 0)", "valence_spin_splitting_meV": 15, "conduction_spin_splitting_meV": 8}, "ground_state": {"method": "r²SCAN+rVV10", "program": "dft", "energy_above_hull_meV_per_atom": 55, "magnetic_order": "none"}, "notes_on_the_results": {"notes": ["Without the coupling, neither edge is a threefold level that lies clear of the other bands, so no split-off energy is given.", "Spins at the valence edge: the band's two branches lie 15 meV apart. The edge lies 0.156 Å⁻¹ from Γ, where time reversal makes them meet, and 11 meV higher than the band there. Near Γ they part by 2αk, with α of 0.17 eV Å along [0 1 0], 0.06 along [1 0 0], and next to nothing at right angles to both. But the edge lies in a direction in which they part far less, so it has been moved by something else, and no linear coefficient describes it.", "Spins at the conduction edge: the band's two branches lie 7.6 meV apart. The edge is a valley away from the k-points at which time reversal makes them meet, so it has no linear coefficient.", "The remaining notes are on the crystal's structure and ground state.", "At its size, the gap in r²SCAN+rVV10 is typically 20 to 40% too narrow, by our tests, and can be under half the real one."]}, "run_times": {"this_property": ["r²SCAN single point, 2 runs (11 atoms): 18 s (45 k-points) and 28 s (144 k-points) on 4 vCPUs (Intel Xeon).", "r²SCAN single point with band energies (11 atoms, 80 k-points, bands at 100 k-points): 8 s on 16 vCPUs (AMD EPYC).", "r²SCAN single point with band energies (11 atoms, 80 k-points, bands at 18 k-points): 35 s on 4 vCPUs (Intel Xeon).", "r²SCAN+SOC single point with band energies (11 atoms, 72 k-points, with a search for the band edges over many further k-points): 57 s on 16 vCPUs (Intel Xeon).", "Together these used 23 vCPU-minutes."]}}